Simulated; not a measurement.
{"formula": "Bi2Au5F21", "space_group": "P-1", "property": "band gap", "method": {"name": "HSE06, without phonons or spin–orbit coupling, but for the values that name the coupling", "program": "dft", "known_error": "In our one test on a compound with trivalent Cu, Ag or Au, the mixed-valent AgO, HSE06's gap was a few tenths of an eV narrower than the measured one, though it often overstates other metals' gaps between d levels."}, "notes": ["If this gap lies between the filled and the empty d levels of Au, excitations within that shell can absorb light far below it.", "The change that spin–orbit coupling makes to the gap is from HSE06 made self-consistent with it.", "HSE06's band edges weren't searched for again with the coupling, so its gap with that may really be narrower.", "Coordinates of k are in the reciprocal axes of the conventional cell."], "caution": "The crystal's structure or ground state is in some doubt; see the notes after the results.", "values": {"band_gap_eV": 3.59, "gap_type": "indirect", "valence_top_at": "zone-boundary point k = (0.5, 0.5, 0)", "conduction_bottom_at": "zone-boundary point k = (0.5, 0, 0)", "least_direct_gap_eV": 3.63, "least_direct_gap_at": "zone-boundary point k = (0.5, 0, 0)", "band_gap_with_spin_orbit_eV": 3.47, "gap_type_with_spin_orbit": "indirect, but nearly direct", "least_direct_gap_with_spin_orbit_eV": 3.49}, "structure": {"cell": {"a": 7.957, "b": 9.154, "c": 12.021, "alpha": 89.27, "beta": 87.03, "gamma": 86.69}, "sites": [["Bi", "2i", 0.169, 0.1816, -0.0022], ["Bi", "2i", 0.1851, 0.313, 0.4929], ["Au", "2i", 0.0565, 0.5083, 0.7857], ["Au", "2i", 0.0619, 0.9795, 0.7021], ["Au", "2i", 0.3088, 0.7217, 0.4035], ["Au", "2i", 0.3327, 0.7764, 0.0938], ["Au", "2i", 0.4582, 0.7499, 0.7622], ["F", "1a", 0, 0, 0], ["F", "1g", 0, 0.5, 0.5], ["F", "2i", 0.0076, 0.1387, 0.4179], ["F", "2i", 0.0787, 0.4064, 0.0915], ["F", "2i", 0.0715, 0.7208, 0.3716], ["F", "2i", 0.089, 0.116, 0.19], ["F", "2i", 0.098, 0.3855, 0.3096], ["F", "2i", 0.0996, 0.7318, 0.0721], ["F", "2i", 0.1481, 0.1051, 0.8123], ["F", "2i", 0.2049, 0.424, 0.6667], ["F", "2i", 0.2042, 0.4026, 0.885], ["F", "2i", 0.2108, 0.073, 0.5958], ["F", "2i", 0.2731, 0.7177, 0.8657], ["F", "2i", 0.3081, 0.7368, 0.6442], ["F", "2i", 0.294, 0.9206, 0.357], ["F", "2i", 0.3263, 0.9601, 0.0076], ["F", "2i", 0.3356, 0.5113, 0.4434], ["F", "2i", 0.3491, 0.6009, 0.1804], ["F", "2i", 0.3599, 0.2109, 0.3466], ["F", "2i", 0.3953, 0.238, 0.1127], ["F", "2i", 0.437, 0.1852, 0.8799], ["F", "2i", 0.4558, 0.2647, 0.5672]], "relaxed_in": "r²SCAN", "starting_structure": "a guess, made by putting other elements into another crystal's structure, and relaxing or resizing it with learned potentials"}, "ground_state": {"method": "r²SCAN", "program": "dft", "energy_above_hull_meV_per_atom": 0, "band_gap_eV": 2.12, "band_gap_with_spin_orbit_eV": 1.96, "magnetic_order": "none"}, "notes_on_the_results": {"notes": ["In hindsight, the test on AgO probably shows no error of HSE06's.", "The remaining notes are on the crystal's structure and ground state.", "The ground state's band edges weren't searched for again with spin–orbit coupling, so its gap with that may be too wide."]}, "run_times": {"this_property": ["HSE06 single point with band energies, 2 runs (56 atoms): 54 s (6 k-points, bands at 3 k-points) and 91 s (8 k-points, bands at 4 k-points) on 32 vCPUs (Intel Xeon).", "HSE06+SOC single point with band energies (56 atoms, 6 k-points, bands at 3 k-points): 4.9 min on 32 vCPUs (AMD EPYC).", "Together these used 3.9 vCPU-hours."]}}